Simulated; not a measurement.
{"formula": "Rb2CaHgF6", "space_group": "Fm-3m", "property": "relaxed structure and formation energy", "method": {"name": "r²SCAN", "program": "dft", "known_error": "On oxides and halides in our tests, it missed measured formation enthalpies by 0.07 eV per atom and volumes by 1% on average. Its competing phases and elements may have used any of our builds. Put on one zero, their energies agreed within 0.13 meV per atom in nine of ten, but about one magnetic run in fifty ended in another state."}, "notes": ["A learned potential took the relaxation's first steps, and DFT finished it. No distortion of lower symmetry was looked for, except any that an order of spins or orbitals brings, so the crystal may be unstable against one.", "The values with spin–orbit coupling rest on a further run, with no atom moved. All the others leave it out.", "The hull is built from a list of measured and predicted phases of these elements, in the same method. Most of those were relaxed by a learned potential and then loosely by DFT, which in a few left the potential's cell as it was.", "The formation energy is relative to bcc Rb, fcc Ca, solid Hg and F₂ molecules.", "Our list of phases has no other structure of this formula, so none was compared.", "The gap of a halide in r²SCAN is typically 25 to 35% too narrow, by our tests.", "With spin–orbit coupling a gap in r²SCAN is usually too narrow, so it needn't be nearer the real one than the gap without."], "structure": {"cell": {"a": 8.989}, "sites": [["Rb", "8c", 0.25, 0.25, 0.25], ["Ca", "4a", 0, 0, 0], ["Hg", "4b", 0.5, 0.5, 0.5], ["F", "24e", 0.2461, 0, 0]], "relaxed_in": "r²SCAN", "before_relaxation": {"source": "a calculated one from the Alexandria database", "space_group": "Fm-3m", "cell": {"a": 9.134}, "sites": [["Rb", "8c", 0.25, 0.25, 0.25], ["Ca", "4a", 0, 0, 0], ["Hg", "4b", 0.5, 0.5, 0.5], ["F", "24e", 0.2455, 0, 0]]}}, "values": {"formation_energy_eV_per_atom": -2.939, "energy_above_hull_meV_per_atom": 8, "cohesive_energy_eV_per_atom": 3.87, "band_gap_eV": 3.96, "gap_is_direct": false, "least_direct_gap_eV": 4.32, "density_g_per_cm3": 4.81, "volume_Å3_per_atom": 18.16, "magnetic_order": "none", "formation_energy_with_spin_orbit_eV_per_atom": -2.933, "band_gap_with_spin_orbit_eV": 3.84, "least_direct_gap_with_spin_orbit_eV": 4.17, "dimensions_of_bonding": 3, "is_polar": false, "nearest_neighbours_Å": {"Ca–F": 2.21, "Hg–F": 2.28, "Rb–F": 3.18}, "neighbours": {"Rb": "12 F at 3.18 Å [RbF₁₂ cuboctahedron]", "Ca": "6 F at 2.21 Å [CaF₆ octahedron]", "Hg": "6 F at 2.28 Å [HgF₆ octahedron]", "F": "1 Ca at 2.21 Å, 1 Hg at 2.28 Å and 4 Rb at 3.18 Å"}, "shortest_distances_of_other_pairs_Å": {"Rb–Ca": 3.89, "Rb–Hg": 3.89}, "lowest_mixture_of_other_formulas": [{"formula": "RbCaF3", "space_group": "Pm-3m", "share_of_atoms": 0.5, "formation_energy_eV_per_atom": -3.72, "structure_is_from": "the Materials Project"}, {"formula": "RbHgF3", "space_group": "Pnma", "share_of_atoms": 0.5, "formation_energy_eV_per_atom": -2.174, "structure_is_by_analogy": true}], "energy_above_that_mixture_meV_per_atom": 8}, "notes_on_the_results": {"notes": ["Through its 6 F, Ca shares corners with 6 Hg. Through its 6 F, Hg shares corners with 6 Ca. That count leaves out Rb.", "The RbHgF₃ in the mixture lies 11 meV per atom below a measured form, which is in space group Pm-3m (COD 1527534).", "No moments survive from a start with parallel spins.", "The band gap is indirect, from L to Γ. The least direct gap lies at Γ."]}, "run_times": {"relaxation_and_ground_state": ["The learned potential PET-MAD, first guess at the structure, which DFT may not use (10 atoms): 13 s on 4 vCPUs (AMD EPYC).", "r²SCAN single point, 3 runs (10 atoms): from 3 s (3×3×3 k-mesh) to 17 s (4×4×4 k-mesh, spin-polarised) on 4 vCPUs (Intel Xeon), summing to 28 s.", "r²SCAN relaxation (10 atoms, 4×4×4 k-mesh, 4 steps): 18 s on 4 vCPUs (Intel Xeon).", "r²SCAN single point with band energies, 3 runs (10 atoms, 4×4×4 k-mesh): from 7 s (bands at 5 k-points) to 14 s (bands at 32 k-points) on 4 vCPUs (Intel Xeon), summing to 29 s.", "r²SCAN+SOC single point with band energies (10 atoms, 3×3×3 k-mesh, bands at 7 k-points): 9 s on 4 vCPUs (Intel Xeon).", "r²SCAN+SOC single point with band energies (10 atoms, 3×3×3 k-mesh, with a search for the band edges over many further k-points): 8 s on 16 vCPUs (Intel Xeon).", "Together these used 8.6 vCPU-minutes."]}}